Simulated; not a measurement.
{"material": "Zr9Pt11", "space_group": "I4/m (87)", "method": "Plane-wave PAW DFT in our DFT code, on a perfect, fully ordered crystal, which may really be disordered, or stable only at another pressure or temperature. The main method, r²SCAN, relaxed it at 0 K within its space group, and searched its primitive cell for a lower electronic or magnetic state. Its Fermi surface is in r²SCAN, PBEsol, LAK (the meta-GGA of Lebeda, Aschebrock and Kümmel), HSE06 and r²SCAN with spin–orbit coupling, all from that structure and any moments, with no further search. Spin–orbit coupling is left out unless it's named. The interpolated bands were cut into sheets at a row of energies, for a thermal mean at 295 K, and Chambers's formula was summed over the electrons' semiclassical orbits on them, without magnetic breakdown. Except in any section on phonons, the scattering isn't calculated. Every state is assumed to have either the same mean free path λ or the same relaxation time, whose size then cancels from the weak-field Hall coefficient. In r²SCAN, PBEsol, LAK, HSE06 and r²SCAN with spin–orbit coupling the sheets are the program's coarser ones, since the run with the usual ones failed. The Hall tensors for assumed scattering in r²SCAN, PBEsol, LAK, HSE06 and r²SCAN with spin–orbit coupling, at 295 K, and any bands' parts of them, come instead from further runs, in which our own code summed the weak-field limit of Chambers's formula over the sheets' triangles, with no orbits. Those sheets were cut at the usual accuracy, though in LAK and HSE06 without the program's optional refinement.", "definitions": "The Hall tensor R is that of E = (R B) × J, and is negative for electrons. Its mean is a third of its trace. The Hall density is 1/|eR|, from that mean, and counts the carriers only for a single round pocket. ρλ is the resistivity times an equal path, and its mean is that of the mean conductivity. The Hall mobility is the size of the mean R over the mean resistivity, so in an anisotropic metal it mixes directions. It's left out where the anisotropy is extreme, or puts it above the mobility for every choice of axes. The ballistic conductance is per area of the named plane. x lies along a, y in the plane of a and b, and z at right angles to both.", "tests": "Our tests, as shares of a Hall tensor's largest component (or of 0.5e-10 m³/C, if that is more), for assumed scattering: in the main method, finer meshes and sheets moved about 4,000 metals' tensors at 0 K by a median 0.3%, about one in 100 by over 10%, and the worst by 56%. Our own sum over the triangles stands in for the orbits where the usual sheets failed, where ρλ differs over tenfold between directions, or where the tensors at 0 and 295 K lie very far apart. In PBEsol, VASP with BoltzTraP2 repeated 131 cells of up to 8 atoms within a median 2.5% for equal paths and 5% for equal times, though a tenth were over about 20% off, and the worst 73%. The finer settings moved the mean transverse magnetoresistance at 100 T nm by a median 0.3% of itself and up to 20%, where it's over 0.001%. HSE06's k-mesh is twice as coarse as the others', and neither it nor the phonons' meshes were tested.", "lab_check": "Our Hall coefficients missed their lab check, which was fixed beforehand for equal paths. In 15 nonmagnetic compounds at room temperature, two of them silicides and none an aluminide, the main method's differed from the measured ones by a median 59%, with one sign wrong, and 5 of 14 elements' signs were wrong too. For equal times the compounds' differed by 57%, with no sign wrong. With the phonons' own scattering they differed by 39%, with no sign wrong, in the 14 that gave a value. Most of the measurements are of films or were read off figures, and three doubtful ones were left out. Other studies of three of our worst misses, which we looked for only afterwards, differ from those used by up to tenfold and lie nearer to ours, so these figures may overstate our errors up to twofold.", "series": ["The Pt–Zr system: Hall coefficients"], "doubts": ["Some of these results are doubtful; see the notes after them."], "with_the_phonons'_scattering": "Its phonons weren't calculated, so its stability is unchecked too.", "Hall_coefficient_at_295_K_for_assumed_scattering_1e-10_m3_C": {"r²SCAN": {"equal_mean_free_paths": {"field along a": -0.62, "field along c": 1.31, "mean": 0.024}, "equal_relaxation_times": {"field along a": -1.89, "field along c": 3.44, "mean": -0.116}}, "PBEsol": {"equal_mean_free_paths": {"field along a": -0.9, "field along c": -1.33, "mean": -1.04}, "equal_relaxation_times": {"field along a": -1.41, "field along c": -0.335, "mean": -1.05}}, "LAK": {"equal_mean_free_paths": {"field along a": -0.197, "field along c": 2.45, "mean": 0.684}, "equal_relaxation_times": {"field along a": -1.92, "field along c": 4.59, "mean": 0.251}}, "HSE06": {"equal_mean_free_paths": {"field along a": 0.652, "field along c": 7.35, "mean": 2.89}, "equal_relaxation_times": {"field along a": -2.43, "field along c": 8.9, "mean": 1.35}}, "r²SCAN with spin–orbit coupling": {"equal_mean_free_paths": {"field along a": -1.15, "field along c": -1.95, "mean": -1.42}, "equal_relaxation_times": {"field along a": -2.46, "field along c": -1.51, "mean": -2.14}}}, "its_mean_for_equal_paths": {"sign": "The methods disagree on its sign.", "range_across_methods_1e-10_m3_C": 4.31, "as_percent_of_their_mean_size": 360.0}, "from_that_mean": {"PBEsol": {"sign": "as of electrons", "Hall_density_1e22_per_cm3": 5.98, "Hall_density_per_atom": 1.11, "Hall_mobility_for_each_nm_of_path_cm2_V_s": 0.471}, "LAK": {"sign": "as of holes", "Hall_density_1e22_per_cm3": 9.12, "Hall_density_per_atom": 1.69, "Hall_mobility_for_each_nm_of_path_cm2_V_s": 0.291}, "HSE06": {"sign": "as of holes", "Hall_density_1e22_per_cm3": 2.16, "Hall_density_per_atom": 0.401, "Hall_mobility_for_each_nm_of_path_cm2_V_s": 1.09}, "r²SCAN with spin–orbit coupling": {"sign": "as of electrons", "Hall_density_1e22_per_cm3": 4.4, "Hall_density_per_atom": 0.816, "Hall_mobility_for_each_nm_of_path_cm2_V_s": 0.505}}, "by_band_in_r²SCAN_for_equal_paths": {"about": "The bands near the Fermi level, upwards in energy, but for those with next to no part. Two that a screw axis sticks together on a face of the zone count as one.", "bands": [{"percent_of_the_conductivity": 2.8, "part_of_the_mean_Hall_coefficient_1e-10_m3_C": 1.99}, {"percent_of_the_conductivity": 48.6, "part_of_the_mean_Hall_coefficient_1e-10_m3_C": 4.63}, {"percent_of_the_conductivity": 30.7, "part_of_the_mean_Hall_coefficient_1e-10_m3_C": -2.42}, {"percent_of_the_conductivity": 15.4, "part_of_the_mean_Hall_coefficient_1e-10_m3_C": -2.57}, {"percent_of_the_conductivity": 2.5, "part_of_the_mean_Hall_coefficient_1e-10_m3_C": -1.59}]}, "magnetoresistance": {"about": "The rise of the resistivity in a field, in % and to no finer than 0.001, for equal paths. It depends only on the field times the path. A mean is over fields and currents along x, y and z. These values have no lab check.", "transverse_mean": {"r²SCAN": {"100 T nm": 3.9, "1000 T nm": 89.0}, "PBEsol": {"100 T nm": 3.7, "1000 T nm": 84.0}, "LAK": {"100 T nm": 4.2, "1000 T nm": 93.0}, "HSE06": {"100 T nm": 4.4, "1000 T nm": 110.0}, "r²SCAN with spin–orbit coupling": {"100 T nm": 3.2, "1000 T nm": 84.0}}, "longitudinal_mean": {"r²SCAN": {"100 T nm": 1.8, "1000 T nm": 28.0}, "PBEsol": {"100 T nm": 1.8, "1000 T nm": 30.0}, "LAK": {"100 T nm": 1.9, "1000 T nm": 29.0}, "HSE06": {"100 T nm": 2.0, "1000 T nm": 28.0}, "r²SCAN with spin–orbit coupling": {"100 T nm": 1.5, "1000 T nm": 30.0}}, "in_r²SCAN_at_100_T_nm": {"field along x": {"current along x": 2.0, "current along y": 4.7, "current along z": 3.3}, "field along y": {"current along x": 4.7, "current along y": 2.0, "current along z": 3.3}, "field along z": {"current along x": 3.8, "current along y": 3.8, "current along z": 1.4}}}, "Fermi_surface": {"r²SCAN": {"rho_lambda_1e-16_ohm_m2": {"along a": 25.5, "along c": 19.3, "mean": 23.0}, "mean_speed_1e5_m_s": 2.95, "ballistic_conductance_1e15_S_m2": {"(001)": 0.365, "(100)": 0.308, "(110)": 0.302, "(101)": 0.347, "(111)": 0.337}}, "PBEsol": {"rho_lambda_1e-16_ohm_m2": {"along a": 24.4, "along c": 18.6, "mean": 22.1}, "mean_speed_1e5_m_s": 2.73, "ballistic_conductance_1e15_S_m2": {"(001)": 0.376, "(100)": 0.32, "(110)": 0.317, "(101)": 0.361, "(111)": 0.352}}, "LAK": {"rho_lambda_1e-16_ohm_m2": {"along a": 26.0, "along c": 19.8, "mean": 23.5}, "mean_speed_1e5_m_s": 2.99, "ballistic_conductance_1e15_S_m2": {"(001)": 0.355, "(100)": 0.301, "(110)": 0.296, "(101)": 0.339, "(111)": 0.33}}, "HSE06": {"rho_lambda_1e-16_ohm_m2": {"along a": 28.7, "along c": 23.2, "mean": 26.6}, "mean_speed_1e5_m_s": 3.46, "ballistic_conductance_1e15_S_m2": {"(001)": 0.304, "(100)": 0.269, "(110)": 0.265, "(101)": 0.297, "(111)": 0.291}}, "r²SCAN with spin–orbit coupling": {"rho_lambda_1e-16_ohm_m2": {"along a": 33.5, "along c": 21.2, "mean": 28.1}, "mean_speed_1e5_m_s": 2.37, "ballistic_conductance_1e15_S_m2": {"(001)": 0.316, "(100)": 0.241, "(110)": 0.233, "(101)": 0.297, "(111)": 0.284}}}, "at_0_K": {"Hall_coefficient_1e-10_m3_C": {"r²SCAN": {"equal_mean_free_paths": {"field along a": -0.675, "field along c": 1.61, "mean": 0.085}, "equal_relaxation_times": {"field along a": -1.37, "field along c": 3.26, "mean": 0.172}}}, "largest_change_of_a_component_with_finer_meshes_and_sheets_in_r²SCAN": {"equal_mean_free_paths": {"1e-10_m3_C": 0.005, "percent_of_the_largest_component": 0.3}, "equal_relaxation_times": {"1e-10_m3_C": 0.006, "percent_of_the_largest_component": 0.2}}}, "copper_calculated_likewise": {"Hall_coefficient_at_295_K_1e-10_m3_C": {"with_the_phonons'_scattering": {"r²SCAN": -0.399, "PBEsol": -0.389, "RPBE": -0.477}, "equal_mean_free_paths": {"r²SCAN": -0.357, "PBEsol": -0.358, "LAK": -0.35, "HSE06": -0.375}, "equal_relaxation_times": {"r²SCAN": -0.452, "PBEsol": -0.453, "LAK": -0.444, "HSE06": -0.472}}, "transverse_magnetoresistance_at_100_T_nm_percent": {"r²SCAN": 0.027, "PBEsol": 0.027, "LAK": 0.027, "HSE06": 0.028}}, "structure_in_r²SCAN": {"conventional_cell": {"lengths_A": [10.4316, 10.4316, 6.814], "angles_deg": [90.0, 90.0, 90.0]}, "primitive_vectors_A": [[-5.2158, 5.2158, 3.407], [5.2158, -5.2158, 3.407], [5.2158, 5.2158, -3.407]], "fractional_sites": [["Zr", 0.0, 0.0, 0.0], ["Zr", 0.3076, 0.095, 0.4026], ["Zr", 0.6924, 0.905, 0.5974], ["Zr", 0.095, 0.6924, 0.7873], ["Zr", 0.905, 0.3076, 0.2127], ["Zr", 0.5819, 0.2493, 0.8312], ["Zr", 0.4181, 0.7507, 0.1688], ["Zr", 0.2493, 0.4181, 0.6674], ["Zr", 0.7507, 0.5819, 0.3326], ["Pt", 0.5, 0.5, 0.0], ["Pt", 0.75, 0.25, 0.5], ["Pt", 0.25, 0.75, 0.5], ["Pt", 0.9795, 0.3237, 0.8859], ["Pt", 0.4378, 0.0935, 0.1141], ["Pt", 0.3237, 0.4378, 0.3442], ["Pt", 0.0935, 0.9795, 0.6558], ["Pt", 0.0205, 0.6763, 0.1141], ["Pt", 0.5622, 0.9065, 0.8859], ["Pt", 0.6763, 0.5622, 0.6558], ["Pt", 0.9065, 0.0205, 0.3442]]}, "notes_on_the_results": {"doubts": ["In HSE06 the program warned of a possible lower state, with a gap or unpaired spins, though true metals can get that warning too. None was searched for.", "The mean Hall coefficient's sign depends on the scattering: r²SCAN's for equal paths is the opposite of that for equal times, and so may be wrong.", "In r²SCAN its bands' parts of the mean Hall coefficient for equal paths nearly cancel, so unequal scattering could change even its sign."]}, "run_times": ["relaxation of the crystal in our DFT code, with no result as it ran out of memory: 223 s on 32 vCPUs (AMD EPYC).", "r²SCAN relaxation of the crystal, with a search for lower electronic states, in our DFT code (20 atoms): 138 s on one H100.", "r²SCAN Fermi sheets at 295 K, with their orbits in a magnetic field, in our DFT code, in which at least one calculation stopped for want of memory: 255 s on 16 vCPUs (AMD EPYC).", "r²SCAN Fermi sheets at 295 K, with their orbits in a magnetic field, in our DFT code (20 atoms): 555 s on 16 vCPUs (AMD EPYC 9755).", "r²SCAN Fermi sheets at 0 K, with their orbits in a magnetic field, in our DFT code, 2 runs (20 atoms): 104 to 1,072 s each on 16 vCPUs (AMD EPYC, Intel Xeon).", "PBEsol Fermi sheets at 295 K, with their orbits in a magnetic field, in our DFT code, in which at least one calculation stopped for want of memory: 291 s on 16 vCPUs (AMD EPYC).", "PBEsol Fermi sheets at 295 K, with their orbits in a magnetic field, in our DFT code (20 atoms): 155 s on 16 vCPUs (AMD EPYC).", "LAK Fermi sheets at 295 K, with their orbits in a magnetic field, in our DFT code, in which at least one calculation stopped for want of memory: 511 s on 16 vCPUs (Intel Xeon).", "LAK Fermi sheets at 295 K, with their orbits in a magnetic field, in our DFT code (20 atoms): 232 s on 16 vCPUs (Intel Xeon).", "HSE06 Fermi sheets at 295 K, with their orbits in a magnetic field, in our DFT code, in which at least one calculation stopped for want of memory: 657 s on 16 vCPUs (Intel Xeon).", "HSE06 Fermi sheets at 295 K, with their orbits in a magnetic field, in our DFT code (20 atoms): 218 s on 16 vCPUs (AMD EPYC).", "r²SCAN with spin–orbit coupling Fermi sheets at 295 K, with their orbits in a magnetic field, in our DFT code, in which at least one calculation stopped for want of memory, 2 runs: 380 to 893 s each on 16 vCPUs (Intel Xeon).", "r²SCAN with spin–orbit coupling Fermi sheets at 295 K, with their orbits in a magnetic field, in our DFT code (20 atoms): 300 s on 32 vCPUs (Intel Xeon).", "r²SCAN Fermi sheets at 295 K, for the sum over their triangles, in our DFT code (20 atoms): 1,032 s on 16 vCPUs (AMD EPYC).", "PBEsol Fermi sheets at 295 K, for the sum over their triangles, in our DFT code, 2 runs (20 atoms): 250 to 911 s each on 16 vCPUs (AMD EPYC, Intel Xeon).", "LAK Fermi sheets at 295 K, for the sum over their triangles, in our DFT code (20 atoms): 138 s on 16 vCPUs (AMD EPYC).", "HSE06 Fermi sheets at 295 K, for the sum over their triangles, in our DFT code (20 atoms): 393 s on 16 vCPUs (AMD EPYC).", "r²SCAN with spin–orbit coupling Fermi sheets at 295 K, for the sum over their triangles, in our DFT code, in which at least one calculation stopped for want of memory, 2 runs: 286 to 428 s each on 16 vCPUs (AMD EPYC, Intel Xeon).", "r²SCAN with spin–orbit coupling Fermi sheets at 295 K, for the sum over their triangles, in our DFT code, 2 runs (20 atoms): 916 to 2,004 s each on 32 vCPUs (AMD EPYC, Intel Xeon).", "r²SCAN with spin–orbit coupling Fermi sheets at 295 K, for the sum over their triangles, in our DFT code, in which at least one calculation stopped for want of memory (20 atoms): 584 s on 32 vCPUs (AMD EPYC)."]}